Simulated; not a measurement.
{"formula": "Sr6TeSe5", "space_group": "C2/m", "property": "Seebeck coefficient against doping and temperature", "of": {"carriers": "electrons"}, "method": {"name": "Boltzmann equation at a constant relaxation time, on r²SCAN's bands with spin–orbit coupling and without rVV10", "program": "The DFT code and BoltzTraP2 26.3.1", "known_error": "In our only tests with gaps over 1 eV in r²SCAN, on three oxides and TiCoSb, whose gaps reach 2.2 eV, it fell short of all 14 measured coefficients, typically by a third."}, "notes": ["BoltzTraP2 interpolated the bands from 393 k-points that symmetry leaves distinct, and misses further points near the edges by about 1 meV.", "Each mass is that of one parabolic band with as many electrons and the same conductivity or Seebeck coefficient.", "The values without an axis are for grains of all orientations side by side. In so low a symmetry the axes are the conductivity's principal ones, which are found anew at each doping and temperature.", "While one sign of carrier conducts, the coefficient depends on how the relaxation time changes with energy, and not on its length. The second set of values has scattering in proportion to the density of states, which in doped crystals missed measurements by more, nearly always falling short, and sometimes had the wrong sign.", "The highest power factor is sought among the dopings of 10¹⁷ to 10²¹ per cm³ that give the coefficient the carriers' own sign, and leave the Fermi level within 0.5 eV of the gap.", "Doping only moves the Fermi level in the static crystal's bands, which is crude at 10²¹ per cm³. Phonon drag and polarons are left out, and whether the crystal can be so doped or so heated isn't calculated.", "The remaining notes are on the crystal's structure and ground state.", "The gap in r²SCAN+rVV10 is typically 20 to 30% too narrow, by our tests.", "With spin–orbit coupling a gap in r²SCAN+rVV10 is usually too narrow, so it needn't be nearer the real one than the gap without."], "structure": {"cell": {"a": 7.737, "b": 13.398, "c": 7.733, "beta": 109.5}, "sites": [["Sr", "4i", 0.2582, 0, 0.7443], ["Sr", "8j", 0.2432, 0.3281, 0.7456], ["Te", "2a", 0, 0, 0], ["Se", "2d", 0, 0.5, 0.5], ["Se", "4g", 0, 0.3333, 0], ["Se", "4h", 0, 0.1649, 0.5]], "relaxed_in": "r²SCAN+rVV10", "starting_structure": "a calculated one from the Alexandria database"}, "values": {"net_doping_per_cm3": [1e+18, 1e+19, 1e+20, 1e+21], "seebeck_coefficient_microvolt_per_K": {"300 K": [-490, -295, -121, -27], "600 K": [-579, -382, -193, -54], "900 K": [-630, -432, -239, -81]}, "seebeck_coefficient_with_scattering_by_density_of_states_microvolt_per_K": {"300 K": [-441, -248, -87, -13], "600 K": [-532, -335, -152, -31], "900 K": [-584, -386, -196, -49]}, "seebeck_coefficient_by_axis_microvolt_per_K": {"best conducting": {"300 K": [-490, -294, -121, -26], "600 K": [-581, -383, -195, -60], "900 K": [-632, -435, -242, -87]}, "second": {"300 K": [-491, -295, -121, -27], "600 K": [-581, -383, -194, -48], "900 K": [-633, -435, -241, -73]}, "third": {"300 K": [-490, -295, -120, -28], "600 K": [-577, -379, -189, -54], "900 K": [-626, -428, -234, -82]}}, "conductivity_over_relaxation_time_1e18_per_ohm_m_s": {"300 K": [0.072, 0.71, 7.0, 61], "600 K": [0.07, 0.69, 6.9, 60], "900 K": [0.067, 0.67, 6.6, 59]}, "conductivity_over_relaxation_time_by_axis_1e18_per_ohm_m_s": {"best conducting": {"300 K": [0.072, 0.72, 7.1, 66], "600 K": [0.07, 0.7, 7.0, 65], "900 K": [0.069, 0.69, 6.8, 64]}, "second": {"300 K": [0.072, 0.71, 7.1, 64], "600 K": [0.07, 0.7, 6.9, 62], "900 K": [0.068, 0.68, 6.7, 59]}, "third": {"300 K": [0.071, 0.71, 7.0, 54], "600 K": [0.068, 0.68, 6.7, 54], "900 K": [0.065, 0.65, 6.4, 54]}}, "fermi_level_above_the_conduction_band_bottom_eV": {"300 K": [-0.08, -0.02, 0.07, 0.35], "600 K": [-0.22, -0.1, 0.04, 0.35], "900 K": [-0.38, -0.2, 0.0, 0.34]}, "conductivity_mass_in_electron_masses": {"300 K": [0.39, 0.39, 0.4, 0.46], "600 K": [0.41, 0.41, 0.41, 0.47], "900 K": [0.42, 0.42, 0.42, 0.48]}, "seebeck_mass_in_electron_masses": {"300 K": [0.98, 0.98, 0.98, 0.9], "600 K": [0.97, 0.97, 0.97, 0.91], "900 K": [0.96, 0.96, 0.96, 0.94]}, "highest_power_factor_over_relaxation_time_1e10_W_per_m_K2_s": {"300 K": 10, "600 K": 27, "900 K": 46}, "doping_at_that_power_factor_per_cm3": {"300 K": 8e+19, "600 K": 2e+20, "900 K": 3e+20}, "seebeck_coefficient_at_that_power_factor_microvolt_per_K": {"300 K": -133, "600 K": -142, "900 K": -146}, "gap_of_these_bands_eV": 2.32}, "ground_state": {"method": "r²SCAN+rVV10", "program": "dft", "energy_above_hull_meV_per_atom": 13, "magnetic_order": "none"}, "notes_on_the_results": {"notes": ["The bands have a gap of 2.32 eV, against a gap of 2.49 eV without spin–orbit coupling.", "Within 0.3 eV of their bottom, the conduction bands have minima at the zone-boundary point k = (0.5, 0.5, −0.5) (2 valleys) and at the zone-boundary point k = (0, 1, 0) (one valley). Here k is in the reciprocal axes of the conventional cell. Valleys with a barrier of under 15 meV between them count as one."]}, "run_times": {"this_property": ["r²SCAN single point, 2 runs (12 atoms): 16 s (3×3×3 k-mesh) and 38 s (5×5×5 k-mesh) on 4 vCPUs (AMD EPYC).", "r²SCAN single point with band energies, 2 runs (12 atoms, 3×3×3 k-mesh): 12 s (bands at 45 k-points) and 13 s (bands at 81 k-points) on 16 vCPUs (AMD EPYC).", "r²SCAN single point with band energies (12 atoms, 3×3×3 k-mesh, bands at 11 k-points): 21 s on 4 vCPUs (AMD EPYC).", "r²SCAN+SOC single point with band energies, 3 runs (12 atoms, 3×3×3 k-mesh): from 26 s (bands at 39 k-points) to 2.4 min (bands at 200 k-points) on 16 vCPUs (AMD EPYC), summing to 5.0 min.", "BoltzTraP2, band interpolation and Boltzmann transport (12 atoms, 11 bands, 393 irreducible k-points): 6 s on 4 vCPUs (AMD EPYC).", "BoltzTraP2, band interpolation and search for valleys (12 atoms, 11 bands, 393 irreducible k-points): 4 s on 4 vCPUs (AMD EPYC).", "Together these used 92 vCPU-minutes."]}}